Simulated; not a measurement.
{"formula": "YFeCoGe2", "space_group": "I-4m2", "property": "magnetic moments under pressure", "method": {"name": "r²SCAN, from cells of slightly less and more volume with the shape and atoms relaxed, at 0 K", "program": "dft", "known_error": "In our tests of r²SCAN on three strongly magnetic metals, the net moment's fall with pressure was within 12% of the measured one in two of them, but three times too small in YFe₂, and in 29 crystals whose d ln m/d ln V was 1 or more, another meta-GGA found no magnetic order in half, and typically differed by a factor of two in the rest."}, "notes": ["The remaining notes are on the crystal's structure and ground state.", "r²SCAN puts the magnetic metals Cr, Fe and Co too low in energy beside many of their compounds, so one that has been made can seem unstable, most of all where that element is among its competing phases.", "r²SCAN can give a metal moments that are too large, or that the real one lacks, and can choose the wrong order."], "caution": "Some of these results are doubtful; see the notes after them.", "structure": {"cell": {"a": 3.939, "c": 10.584}, "sites": [["Y", "2a", 0, 0, 0], ["Fe", "2c", 0, 0.5, 0.25], ["Co", "2d", 0, 0.5, 0.75], ["Ge", "4e", 0, 0, 0.3818]], "relaxed_in": "r²SCAN", "starting_structure": "a calculated one from the Open Quantum Materials Database"}, "values": {"log_moment_slope_with_log_volume": 0.64, "hydrostatic_bulk_modulus_GPa": 118}, "ground_state": {"method": "r²SCAN", "program": "dft", "energy_above_hull_meV_per_atom": 45, "magnetic_order": "ferromagnetic"}, "notes_on_the_results": {"notes": ["With 2% less and more volume (steps of 0.02 in ln V), and the shape and atoms relaxed, in the same magnetic order, the pressure changes by +2.46 and −2.24 GPa, which is a bulk modulus of 118 GPa. Each 1% of volume changes a by 0.34% and c by 0.32%.", "The integral of the spin density's size, which is 1.01 μB per atom, changes by −1.29% when squeezed and by +1.28% when stretched, so d ln m/d ln V is 0.64. The net moment changes by −0.046 and +0.047 μB per formula unit.", "Its elastic constants didn't settle whether the structure is mechanically stable, and these results are for it with its symmetry kept."]}, "run_times": {"this_property": ["r²SCAN relaxation in a fixed cell, 7 runs (5 atoms, 1,125 k-points, spin-polarised): from 11 s to 19 s (both of those: 2 steps) on 16 vCPUs (AMD EPYC), summing to 1.8 min."]}}